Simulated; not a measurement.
{"formula": "VSb4O12", "space_group": "P1", "property": "magnetic ground state among collinear orders", "method": {"name": "r²SCAN+U (U = 1 eV on V)", "program": "dft", "known_error": "On oxides and halides with a U in our tests, it told rightly whether a magnet has a net moment or is an antiferromagnet in 158 of 184, missed measured ordered moments by 0.3 μB on average, and gave an order to 10 of 11 that really have none. Its competing phases and elements may have used any of our builds. Put on one zero, their energies agreed within 0.13 meV per atom in nine of ten, but about one magnetic run in fifty ended in another state."}, "notes": ["The moments are spins alone, and a site's is that within a sphere whose radius is about 0.4 of its atom's shortest bond.", "A label such as O8 counts that element's sites, in the structure's order.", "The values with spin–orbit coupling rest on a further run, with no atom moved and the spins started along c. All the others leave it out.", "A U can give moments to a compound with one d electron that really has none, as it does the metal SrVO₃, and VO₂, whose ions really pair."], "caution": "Some of these results are doubtful; see the notes after them.", "values": {"magnetic_order": "ferromagnetic", "kind_of_order_is_decided_in_this_method": false, "net_moment_μB_per_formula_unit": 1.0, "magnetisation_T": 0.057, "site_moments_μB": {"V": 0.78, "O8": -0.05}, "with_spin_orbit": {"sizes_of_spin_moments_μB": {"V": 0.78}, "net_spin_moment_μB_per_formula_unit": 1.0}, "without_it_on_the_same_k_points": {"sizes_of_spin_moments_μB": {"V": 0.78}, "net_spin_moment_μB_per_formula_unit": 1.0}, "list_of_orders": [{"order": "spins opposed in none of the V–V pairs at 5.00 Å, none at 5.42 Å and all at 7.56 Å", "energy_meV_per_magnetic_atom": -0.1}, {"order": "parallel spins", "energy_meV_per_magnetic_atom": 0}, {"order": "spins opposed in all of the V–V pairs at 5.00 Å, none at 5.42 Å and all at 7.56 Å", "energy_meV_per_magnetic_atom": 0.6}, {"order": "spins opposed in none of the V–V pairs at 5.00 Å, all at 5.42 Å and all at 7.56 Å", "energy_meV_per_magnetic_atom": 0.6}]}, "structure": {"cell": {"a": 5, "b": 5.42, "c": 7.556, "alpha": 94.93, "beta": 90.15, "gamma": 91}, "sites": [["V", "1a", -0.0016, 0.0001, 0.0013], ["Sb", "1a", 0.0132, 0.3968, 0.3084], ["Sb", "1a", 0.4985, 0.8635, 0.7654], ["Sb", "1a", 0.5151, 0.8715, 0.3021], ["Sb", "1a", 0.9983, 0.3925, 0.776], ["O", "1a", 0.1556, 0.3839, 0.5473], ["O", "1a", 0.1854, 0.7005, 0.8747], ["O", "1a", 0.1938, 0.0589, 0.2128], ["O", "1a", 0.2852, 0.1556, 0.8647], ["O", "1a", 0.3271, 0.5664, 0.2211], ["O", "1a", 0.3581, 0.8881, 0.536], ["O", "1a", 0.6663, 0.5452, 0.7264], ["O", "1a", 0.6708, 0.8675, 0.0295], ["O", "1a", 0.6985, 0.1901, 0.3491], ["O", "1a", 0.8333, 0.0511, 0.7535], ["O", "1a", 0.8348, 0.7036, 0.3583], ["O", "1a", 0.9076, 0.3363, 0.0389]], "relaxed_in": "r²SCAN+U (U = 1 eV on V)", "starting_structure": "a calculated one from the Materials Project"}, "ground_state": {"method": "r²SCAN+U", "program": "dft", "energy_above_hull_meV_per_atom": 69}, "notes_on_the_results": {"notes": ["By their coarse meshes of k-points, the list's energies can be several meV off.", "The lowest orders that were compared lie within 1 meV per magnetic atom of each other, so in this method the crystal would order only below about 10 K, if at all, unless other pairs of spins couple more strongly.", "The magnetic order is undecided, since the lowest states are too close to rank with confidence. One of them has opposed spins and no net moment, and the values are for another.", "No state is clearly lower than this one, of those found from nine collinear starts. The list's distances and energies, per V, are from rougher runs with fewer k-points, on the structure relaxed from parallel spins. With the full k-points, and relaxed only where that promised a gain, the best other state lies 0.1 meV per V lower. That is so slight that parallel spins are shown by convention. In the rougher runs, an opposed order at +0.8 meV per V has a gap in r²SCAN+U that is 0.10 eV wider than parallel spins'. The list leaves out further states, from +0.6 up.", "The electrons with a U may settle in several states, and this is the lowest that a search found in this cell."]}}